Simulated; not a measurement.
{"formula": "Ni3Cu", "space_group": "Pmmn", "property": "magnetic ground state among collinear orders", "method": {"name": "r²SCAN", "program": "dft", "known_error": "On metals of V to Ni other than oxides and halides in our tests, it told rightly whether a magnet has a net moment or is an antiferromagnet in 82 of 96, made strong magnets' net moments 14% too large on average, and gave moments to 13 of 22 that have no magnetic order. Its competing phases and elements may have used any of our builds. Put on one zero, their energies agreed within 0.13 meV per atom in nine of ten, but about one magnetic run in fifty ended in another state."}, "notes": ["The moments are spins alone, and a site's is that within a sphere whose radius is about 0.4 of its atom's shortest bond.", "A label such as Ni1 counts that element's sites, in the structure's order.", "Moments that are too large can reverse the polarisation's sign, as they do in iron.", "In our tests r²SCAN made most magnetic metals' net moments too large, a few by over half. A weak moment can be several times too large, and even a large one may not be real."], "caution": "Some of these results are doubtful; see the notes after them.", "structure": {"origin_choice": 2, "cell": {"a": 4.079, "b": 4.94, "c": 4.262}, "sites": [["Ni", "2a", 0.25, 0.25, 0.1682], ["Ni", "4e", 0.25, 0.0006, 0.6669], ["Cu", "2b", 0.25, 0.75, 0.1679]], "relaxed_in": "r²SCAN", "starting_structure": "a calculated one from the Alexandria database"}, "values": {"magnetic_order": "ferromagnetic", "kind_of_order_is_decided_in_this_method": true, "net_moment_μB_per_formula_unit": 1.83, "magnetisation_T": 0.5, "site_moments_μB": {"Ni1": 0.72, "Ni2": 0.65}, "spin_polarisation_at_fermi_level_percent": -65, "list_of_orders": [{"order": "parallel spins", "energy_meV_per_magnetic_atom": 0}, {"order": "spins opposed in none of the Ni1–Ni2 pairs at 2.46 Å and 1/4 of the Ni2–Ni2 pairs at 2.48 Å", "energy_meV_per_magnetic_atom": 34}, {"order": "spins opposed in half of the Ni1–Ni2 pairs at 2.46 Å and none of the Ni2–Ni2 pairs at 2.48 Å", "energy_meV_per_magnetic_atom": 35}, {"order": "spins opposed in all of the Ni1–Ni2 pairs at 2.46 Å and half of the Ni2–Ni2 pairs at 2.48 Å (0.4 μB on Ni)", "energy_meV_per_magnetic_atom": 62}]}, "ground_state": {"method": "r²SCAN", "program": "dft", "energy_above_hull_meV_per_atom": 67}, "notes_on_the_results": {"notes": ["By their coarse meshes of k-points, the list's energies can be several meV off.", "The polarisation is averaged over about 0.1 eV, and is negative since it favours the minority spin.", "Another structure of this formula, one from Alexandria in space group R-3m, lies 41 meV per atom below the crystal.", "This is the lowest state found from 20 collinear starts. The list's distances and energies, per Ni, are from rougher runs with fewer k-points, on the structure relaxed from parallel spins. With the two compared states relaxed and with the full k-points, the best other state lies 31 meV per Ni higher. The list leaves out further states, from +41 up."]}}